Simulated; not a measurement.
{"series": "Core levels after adsorption of SiH2(NMe2)2 on hydroxylated amorphous oxides", "what_changes": "the oxide", "about": "These values are gathered from the members' own records, and the series may have further members that aren't given here. A pair of members is compared in the methods that have both. The methods disagree on it if two put it in opposite orders, each by more than any stated margin, and it's otherwise too close to tell if one is within that margin. Signs are counted likewise. A percentage is null where the mean size is within the margin. Agreement between methods doesn't show that they're right.", "quantities": [{"quantity": "Si 2p3/2 binding energy from the clean face's vacuum level, in eV", "methods_and_checks": ["Plane-wave PAW DFT in VASP 6.6.1, as the difference of total energies with and without a core hole, corrected on a surface for the hole's periodic images. Each functional takes the same structure, which r²SCAN+rVV10 in our DFT code relaxed, mostly from a learned potential's proposal. Each element's binding energies are tied to one measured line, so the functionals' agreement on their size shows little, and it's their changes between members that test them. The runs have a frozen core, and on our test molecules r²SCAN's 2p shifts of Al, Si, P and S were on average 6 to 7% larger than all-electron PySCF's, by up to 0.6 eV, and some metals' were off by as large a share or more. A small shift whose initial- and final-state parts nearly cancel can be off by a larger one. A member with unlike atoms of an element gives the sort that its note names. Unless the quantity names an element, that atom can be of another element from one member to the next, as the one that binds comes first. Outside metals each face has its own zero, its vacuum level, so a change of binding energy between faces includes that of their potentials, and spectra wouldn't show it as it stands. Members can differ in their site and coverage, and their own records have the known errors."], "members": [{"member": "amorphous Al₂O₃ with 7.2 OH per nm²", "note": "2p3/2 of Si in SiH2(NMe2)2, bonded to 2 H and 2 N; its sort is unchecked against measurements", "r²SCAN": 106.77, "HSE06": 106.85, "PBEsol": 106.63}, {"member": "amorphous HfO₂ with 6.7 OH per nm²", "note": "2p3/2 of Si in SiH2(NMe2)2, bonded to 2 H and 2 N; its sort is unchecked against measurements", "r²SCAN": 105.87, "HSE06": 105.93, "PBEsol": 105.75}], "agreement": {"margin": 0.1, "all methods": {"on_each_member's_sign": {"agree": 2, "disagree": 0}, "on_each_pair's_order": {"agree": 1, "disagree": 0}}, "HSE06 against r²SCAN": {"on_each_member's_sign": {"agree": 2, "disagree": 0}, "on_each_pair's_order": {"agree": 1, "disagree": 0}, "mean_difference": 0.07, "mean_absolute_difference_as_percent_of_the_mean_size": 0.1, "mean_absolute_difference_in_changes_between_members_as_percent_of_their_mean_size": 2.2}, "PBEsol against r²SCAN": {"on_each_member's_sign": {"agree": 2, "disagree": 0}, "on_each_pair's_order": {"agree": 1, "disagree": 0}, "mean_difference": -0.13, "mean_absolute_difference_as_percent_of_the_mean_size": 0.1, "mean_absolute_difference_in_changes_between_members_as_percent_of_their_mean_size": 2.2}}}, {"quantity": "shift from free SiH2(NMe2)2's Si bonded to 2 H and 2 N, in eV", "methods_and_checks": ["Plane-wave PAW DFT in VASP 6.6.1, as the difference of total energies with and without a core hole, corrected on a surface for the hole's periodic images. Each functional takes the same structure, which r²SCAN+rVV10 in our DFT code relaxed, mostly from a learned potential's proposal. Each element's binding energies are tied to one measured line, so the functionals' agreement on their size shows little, and it's their changes between members that test them. The runs have a frozen core, and on our test molecules r²SCAN's 2p shifts of Al, Si, P and S were on average 6 to 7% larger than all-electron PySCF's, by up to 0.6 eV, and some metals' were off by as large a share or more. A small shift whose initial- and final-state parts nearly cancel can be off by a larger one. A member with unlike atoms of an element gives the sort that its note names. Unless the quantity names an element, that atom can be of another element from one member to the next, as the one that binds comes first. Outside metals each face has its own zero, its vacuum level, so a change of binding energy between faces includes that of their potentials, and spectra wouldn't show it as it stands. Members can differ in their site and coverage, and their own records have the known errors."], "members": [{"member": "amorphous Al₂O₃ with 7.2 OH per nm²", "note": "2p3/2 of Si in SiH2(NMe2)2, bonded to 2 H and 2 N; counted from free SiH2(NMe2)2's Si bonded to 2 H and 2 N; its sort is unchecked against measurements", "r²SCAN": 0.43, "HSE06": 0.47, "PBEsol": 0.35}, {"member": "amorphous HfO₂ with 6.7 OH per nm²", "note": "2p3/2 of Si in SiH2(NMe2)2, bonded to 2 H and 2 N; counted from free SiH2(NMe2)2's Si bonded to 2 H and 2 N; its sort is unchecked against measurements", "r²SCAN": -0.47, "HSE06": -0.45, "PBEsol": -0.53}], "agreement": {"margin": 0.1, "all methods": {"on_each_member's_sign": {"agree": 2, "disagree": 0}, "on_each_pair's_order": {"agree": 1, "disagree": 0}}, "HSE06 against r²SCAN": {"on_each_member's_sign": {"agree": 2, "disagree": 0}, "on_each_pair's_order": {"agree": 1, "disagree": 0}, "mean_difference": 0.03, "mean_absolute_difference_as_percent_of_the_mean_size": 6.7, "mean_absolute_difference_in_changes_between_members_as_percent_of_their_mean_size": 2.2}, "PBEsol against r²SCAN": {"on_each_member's_sign": {"agree": 2, "disagree": 0}, "on_each_pair's_order": {"agree": 1, "disagree": 0}, "mean_difference": -0.07, "mean_absolute_difference_as_percent_of_the_mean_size": 15.6, "mean_absolute_difference_in_changes_between_members_as_percent_of_their_mean_size": 2.2}}}, {"quantity": "N 1s binding energy from the clean face's vacuum level, in eV", "methods_and_checks": ["Plane-wave PAW DFT in VASP 6.6.1, as the difference of total energies with and without a core hole, corrected on a surface for the hole's periodic images. Each functional takes the same structure, which r²SCAN+rVV10 in our DFT code relaxed, mostly from a learned potential's proposal. Each element's binding energies are tied to one measured line, so the functionals' agreement on their size shows little, and it's their changes between members that test them. The runs have a frozen core, and on our test molecules r²SCAN's 2p shifts of Al, Si, P and S were on average 6 to 7% larger than all-electron PySCF's, by up to 0.6 eV, and some metals' were off by as large a share or more. A small shift whose initial- and final-state parts nearly cancel can be off by a larger one. A member with unlike atoms of an element gives the sort that its note names. Unless the quantity names an element, that atom can be of another element from one member to the next, as the one that binds comes first. Outside metals each face has its own zero, its vacuum level, so a change of binding energy between faces includes that of their potentials, and spectra wouldn't show it as it stands. Members can differ in their site and coverage, and their own records have the known errors."], "members": [{"member": "amorphous Al₂O₃ with 7.2 OH per nm²", "note": "1s of N in SiH2(NMe2)2, bonded to 2 C and Si, and to Al of the surface; its sort is unchecked against measurements", "r²SCAN": 404.81, "HSE06": 404.89, "PBEsol": 404.87}, {"member": "amorphous HfO₂ with 6.7 OH per nm²", "note": "1s of N in SiH2(NMe2)2, bonded to 2 C and Si, and to Hf of the surface; its sort is unchecked against measurements", "r²SCAN": 403.54, "HSE06": 403.61, "PBEsol": 403.6}], "agreement": {"margin": 0.1, "all methods": {"on_each_member's_sign": {"agree": 2, "disagree": 0}, "on_each_pair's_order": {"agree": 1, "disagree": 0}}, "HSE06 against r²SCAN": {"on_each_member's_sign": {"agree": 2, "disagree": 0}, "on_each_pair's_order": {"agree": 1, "disagree": 0}, "mean_difference": 0.075, "mean_absolute_difference_as_percent_of_the_mean_size": 0.0, "mean_absolute_difference_in_changes_between_members_as_percent_of_their_mean_size": 0.8}, "PBEsol against r²SCAN": {"on_each_member's_sign": {"agree": 2, "disagree": 0}, "on_each_pair's_order": {"agree": 1, "disagree": 0}, "mean_difference": 0.06, "mean_absolute_difference_as_percent_of_the_mean_size": 0.0, "mean_absolute_difference_in_changes_between_members_as_percent_of_their_mean_size": 0.0}}}, {"quantity": "shift from free SiH2(NMe2)2's N bonded to 2 C and Si, in eV", "methods_and_checks": ["Plane-wave PAW DFT in VASP 6.6.1, as the difference of total energies with and without a core hole, corrected on a surface for the hole's periodic images. Each functional takes the same structure, which r²SCAN+rVV10 in our DFT code relaxed, mostly from a learned potential's proposal. Each element's binding energies are tied to one measured line, so the functionals' agreement on their size shows little, and it's their changes between members that test them. The runs have a frozen core, and on our test molecules r²SCAN's 2p shifts of Al, Si, P and S were on average 6 to 7% larger than all-electron PySCF's, by up to 0.6 eV, and some metals' were off by as large a share or more. A small shift whose initial- and final-state parts nearly cancel can be off by a larger one. A member with unlike atoms of an element gives the sort that its note names. Unless the quantity names an element, that atom can be of another element from one member to the next, as the one that binds comes first. Outside metals each face has its own zero, its vacuum level, so a change of binding energy between faces includes that of their potentials, and spectra wouldn't show it as it stands. Members can differ in their site and coverage, and their own records have the known errors."], "members": [{"member": "amorphous Al₂O₃ with 7.2 OH per nm²", "note": "1s of N in SiH2(NMe2)2, bonded to 2 C and Si, and to Al of the surface; counted from free SiH2(NMe2)2's N bonded to 2 C and Si; its sort is unchecked against measurements", "r²SCAN": 0.82, "HSE06": 0.86, "PBEsol": 0.72}, {"member": "amorphous HfO₂ with 6.7 OH per nm²", "note": "1s of N in SiH2(NMe2)2, bonded to 2 C and Si, and to Hf of the surface; counted from free SiH2(NMe2)2's N bonded to 2 C and Si; its sort is unchecked against measurements", "r²SCAN": -0.45, "HSE06": -0.42, "PBEsol": -0.55}], "agreement": {"margin": 0.1, "all methods": {"on_each_member's_sign": {"agree": 2, "disagree": 0}, "on_each_pair's_order": {"agree": 1, "disagree": 0}}, "HSE06 against r²SCAN": {"on_each_member's_sign": {"agree": 2, "disagree": 0}, "on_each_pair's_order": {"agree": 1, "disagree": 0}, "mean_difference": 0.035, "mean_absolute_difference_as_percent_of_the_mean_size": 5.5, "mean_absolute_difference_in_changes_between_members_as_percent_of_their_mean_size": 0.8}, "PBEsol against r²SCAN": {"on_each_member's_sign": {"agree": 2, "disagree": 0}, "on_each_pair's_order": {"agree": 1, "disagree": 0}, "mean_difference": -0.1, "mean_absolute_difference_as_percent_of_the_mean_size": 15.7, "mean_absolute_difference_in_changes_between_members_as_percent_of_their_mean_size": 0.0}}}, {"quantity": "C 1s binding energy from the clean face's vacuum level, in eV", "methods_and_checks": ["Plane-wave PAW DFT in VASP 6.6.1, as the difference of total energies with and without a core hole, corrected on a surface for the hole's periodic images. Each functional takes the same structure, which r²SCAN+rVV10 in our DFT code relaxed, mostly from a learned potential's proposal. Each element's binding energies are tied to one measured line, so the functionals' agreement on their size shows little, and it's their changes between members that test them. The runs have a frozen core, and on our test molecules r²SCAN's 2p shifts of Al, Si, P and S were on average 6 to 7% larger than all-electron PySCF's, by up to 0.6 eV, and some metals' were off by as large a share or more. A small shift whose initial- and final-state parts nearly cancel can be off by a larger one. A member with unlike atoms of an element gives the sort that its note names. Unless the quantity names an element, that atom can be of another element from one member to the next, as the one that binds comes first. Outside metals each face has its own zero, its vacuum level, so a change of binding energy between faces includes that of their potentials, and spectra wouldn't show it as it stands. Members can differ in their site and coverage, and their own records have the known errors."], "members": [{"member": "amorphous Al₂O₃ with 7.2 OH per nm²", "note": "1s of C in SiH2(NMe2)2, bonded to 3 H and N; its sort is unchecked against measurements", "r²SCAN": 291.11, "HSE06": 291.16, "PBEsol": 291.0}, {"member": "amorphous HfO₂ with 6.7 OH per nm²", "note": "1s of C in SiH2(NMe2)2, bonded to 3 H and N; its sort is unchecked against measurements", "r²SCAN": 290.14, "HSE06": 290.18, "PBEsol": 290.04}], "agreement": {"margin": 0.1, "all methods": {"on_each_member's_sign": {"agree": 2, "disagree": 0}, "on_each_pair's_order": {"agree": 1, "disagree": 0}}, "HSE06 against r²SCAN": {"on_each_member's_sign": {"agree": 2, "disagree": 0}, "on_each_pair's_order": {"agree": 1, "disagree": 0}, "mean_difference": 0.045, "mean_absolute_difference_as_percent_of_the_mean_size": 0.0, "mean_absolute_difference_in_changes_between_members_as_percent_of_their_mean_size": 1.0}, "PBEsol against r²SCAN": {"on_each_member's_sign": {"agree": 2, "disagree": 0}, "on_each_pair's_order": {"agree": 1, "disagree": 0}, "mean_difference": -0.105, "mean_absolute_difference_as_percent_of_the_mean_size": 0.0, "mean_absolute_difference_in_changes_between_members_as_percent_of_their_mean_size": 1.0}}}, {"quantity": "shift from free SiH2(NMe2)2's C bonded to 3 H and N, in eV", "methods_and_checks": ["Plane-wave PAW DFT in VASP 6.6.1, as the difference of total energies with and without a core hole, corrected on a surface for the hole's periodic images. Each functional takes the same structure, which r²SCAN+rVV10 in our DFT code relaxed, mostly from a learned potential's proposal. Each element's binding energies are tied to one measured line, so the functionals' agreement on their size shows little, and it's their changes between members that test them. The runs have a frozen core, and on our test molecules r²SCAN's 2p shifts of Al, Si, P and S were on average 6 to 7% larger than all-electron PySCF's, by up to 0.6 eV, and some metals' were off by as large a share or more. A small shift whose initial- and final-state parts nearly cancel can be off by a larger one. A member with unlike atoms of an element gives the sort that its note names. Unless the quantity names an element, that atom can be of another element from one member to the next, as the one that binds comes first. Outside metals each face has its own zero, its vacuum level, so a change of binding energy between faces includes that of their potentials, and spectra wouldn't show it as it stands. Members can differ in their site and coverage, and their own records have the known errors."], "members": [{"member": "amorphous Al₂O₃ with 7.2 OH per nm²", "note": "1s of C in SiH2(NMe2)2, bonded to 3 H and N; counted from free SiH2(NMe2)2's C bonded to 3 H and N; its sort is unchecked against measurements", "r²SCAN": -0.15, "HSE06": -0.11, "PBEsol": -0.23}, {"member": "amorphous HfO₂ with 6.7 OH per nm²", "note": "1s of C in SiH2(NMe2)2, bonded to 3 H and N; counted from free SiH2(NMe2)2's C bonded to 3 H and N; its sort is unchecked against measurements", "r²SCAN": -1.12, "HSE06": -1.08, "PBEsol": -1.2}], "agreement": {"margin": 0.1, "all methods": {"on_each_member's_sign": {"agree": 2, "disagree": 0}, "on_each_pair's_order": {"agree": 1, "disagree": 0}}, "HSE06 against r²SCAN": {"on_each_member's_sign": {"agree": 2, "disagree": 0}, "on_each_pair's_order": {"agree": 1, "disagree": 0}, "mean_difference": 0.04, "mean_absolute_difference_as_percent_of_the_mean_size": 6.3, "mean_absolute_difference_in_changes_between_members_as_percent_of_their_mean_size": 0.0}, "PBEsol against r²SCAN": {"on_each_member's_sign": {"agree": 2, "disagree": 0}, "on_each_pair's_order": {"agree": 1, "disagree": 0}, "mean_difference": -0.08, "mean_absolute_difference_as_percent_of_the_mean_size": 12.6, "mean_absolute_difference_in_changes_between_members_as_percent_of_their_mean_size": 0.0}}}, {"quantity": "shift from the substrate's own line, of a surface atom that the species has changed, in eV", "methods_and_checks": ["Plane-wave PAW DFT in VASP 6.6.1, as the difference of total energies with and without a core hole, corrected on a surface for the hole's periodic images. Each functional takes the same structure, which r²SCAN+rVV10 in our DFT code relaxed, mostly from a learned potential's proposal. Each element's binding energies are tied to one measured line, so the functionals' agreement on their size shows little, and it's their changes between members that test them. The runs have a frozen core, and on our test molecules r²SCAN's 2p shifts of Al, Si, P and S were on average 6 to 7% larger than all-electron PySCF's, by up to 0.6 eV, and some metals' were off by as large a share or more. A small shift whose initial- and final-state parts nearly cancel can be off by a larger one. A member with unlike atoms of an element gives the sort that its note names. Unless the quantity names an element, that atom can be of another element from one member to the next, as the one that binds comes first. Outside metals each face has its own zero, its vacuum level, so a change of binding energy between faces includes that of their potentials, and spectra wouldn't show it as it stands. Members can differ in their site and coverage, and their own records have the known errors."], "members": [{"member": "amorphous Al₂O₃ with 7.2 OH per nm²", "note": "2p3/2 of surface Al bonded to 5 O, and to N of the species; its sort is unchecked against measurements", "r²SCAN": 0.58, "HSE06": 0.6, "PBEsol": 0.53}, {"member": "amorphous HfO₂ with 6.7 OH per nm²", "note": "4f7/2 of surface Hf bonded to 6 O, and to N of the species; its sort is unchecked against measurements", "r²SCAN": 0.29, "HSE06": 0.32, "PBEsol": 0.26}], "agreement": {"margin": 0.1, "all methods": {"on_each_member's_sign": {"agree": 2, "disagree": 0}, "on_each_pair's_order": {"agree": 1, "disagree": 0}}, "HSE06 against r²SCAN": {"on_each_member's_sign": {"agree": 2, "disagree": 0}, "on_each_pair's_order": {"agree": 1, "disagree": 0}, "mean_difference": 0.025, "mean_absolute_difference_as_percent_of_the_mean_size": 5.7, "mean_absolute_difference_in_changes_between_members_as_percent_of_their_mean_size": 3.4}, "PBEsol against r²SCAN": {"on_each_member's_sign": {"agree": 2, "disagree": 0}, "on_each_pair's_order": {"agree": 1, "disagree": 0}, "mean_difference": -0.04, "mean_absolute_difference_as_percent_of_the_mean_size": 9.2, "mean_absolute_difference_in_changes_between_members_as_percent_of_their_mean_size": 6.9}}}]}